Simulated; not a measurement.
{"formula": "Cu2NiO4", "space_group": "C2/c", "property": "band gap", "method": {"name": "HSE06, without phonons or spin–orbit coupling", "program": "dft", "known_error": "In our tests on 44 magnetic insulators of 3d metals, HSE06 missed the measured gap, mostly an edge of absorption, by 0.7 eV on average, and was usually too wide."}, "notes": ["Whether the gap is direct is judged in the zone of the magnetic cell, which is twice as large as the crystal's primitive cell and folds its bands.", "HSE06 can hold up moments and open a false gap in a compound that is really a metal, as many with one d electron or a mixed valence are.", "The remaining notes are on the crystal's structure and ground state.", "r²SCAN binds monovalent Cu in oxides too weakly against divalent Cu and the metal, by about 0.1 eV for each Cu atom in our test against measurement. So it makes Cu₂O unstable against CuO and Cu, though the real one is stable.", "r²SCAN+U can choose the wrong magnetic order, or give one to a crystal that really has none."], "structure": {"cell": {"a": 7.344, "b": 9.602, "c": 5.285, "beta": 133.24}, "sites": [["Cu", "4a", 0, 0, 0], ["Cu", "4c", 0.25, 0.25, 0], ["Ni", "4e", 0, 0.4186, 0.25], ["O", "8f", 0.1776, 0.1617, 0.6366], ["O", "8f", 0.2001, 0.4166, 0.7782]], "relaxed_in": "r²SCAN+U (U = 2.4 eV on Ni)", "starting_structure": "a calculated one from the Materials Project"}, "values": {"band_gap_eV": 1.57, "gap_type": "direct", "least_direct_gap_eV": 1.57, "sizes_of_the_largest_moments_within_atomic_spheres_μB": {"Ni": 1.72}}, "ground_state": {"method": "r²SCAN+U", "program": "dft", "energy_above_hull_meV_per_atom": 75, "band_gap_eV": 0.58, "magnetic_order": "antiferromagnetic"}, "run_times": {"this_property": ["HSE06 single point with band energies (28 atoms, 32 k-points, bands at 7 k-points, spin-polarised): 2.0 min on 16 vCPUs (AMD EPYC)."]}}